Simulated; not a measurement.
{"title": "A matched pair for the selective deposition of SiO₂: Si(NCO)₄, with no inhibitor, on Ru(0001) and on SiO₂", "precursor": "Si(NCO)₄ [tetrakis(isocyanato)silane]", "series": ["Selective deposition: Si(NCO)₄ [tetrakis(isocyanato)silane], with no inhibitor, on two surfaces. The first is each member in turn, and the second is amorphous SiO₂ with 4.1 OH per nm²", "Selective deposition: each precursor, with no inhibitor, on two surfaces. The first is bare Ru(0001), and the second is amorphous SiO₂ with 4.1 OH per nm²"], "method": "Plane-wave PAW DFT, on periodic slabs. Learned potentials quenched any glass and proposed the poses and paths, and r²SCAN+rVV10 refined the lowest, so it gives the structures, bond lengths and charges. The other functionals' energies are single points on those structures, with hybrids only where the slab has a gap. A lower pose or path may exist, and only a few sorts of first reaction were searched.", "known_errors": "Such calculations failed our test of whether they predict a measured selectivity. A kinetic rule, which we fixed beforehand, turned their energies into a call of growth on one surface, on the other, or with no selectivity. It was right for 22 of 50 published cases (44%), where always saying “no selectivity” is right for 25. Of the 25 selective cases it got 6 and had 3 backwards, and it called 9 of the other 25 selective. Where all the functionals agreed it was right for 19 of 38. On 24 further cases it got 11, as does that same guess. This tests the slabs, the energies and that rule together, and says nothing of any one energy's accuracy. The simpler comparisons of rates that are given here weren't tested themselves, and neither they nor the methods' agreement should be read as a forecast of whether or where a film grows. Each surface is one small, ideal patch, which is taken to stay as it is. A rate is that of the most reactive site that was found, however scarce, so a face with few such sites can seem as reactive as one with many. Steps, grain boundaries, dirt, later reactions, the precursor's decomposition in the gas and the growth of nuclei are left out, so a ratio of first steps' rates isn't a film's selectivity. This method's transition states missed our check against measurements: r²SCAN+rVV10 put 18 of 19, mostly of small molecules on silicon and metals, lower against the gas than experiments do, and was off by 0.38 eV on average (76% of their mean size, or 3.7 decades in a rate at 250 °C), and rev-vdW-DF2 by 0.30 eV (59%). A second check judged r²SCAN+rVV10's mean errors by pass marks that we fixed beforehand. Its measurements are mostly of small molecules, and its desorptions mostly of weakly bound ones, near 200 K. The 55 free-energy barriers to desorption from metals were 22% off, mostly too high, which passes, but is no better than guessing one value for all (rev-vdW-DF2 was 30% off, mostly too low, and misses). Without Au and Ag r²SCAN+rVV10's error is 32%, which would miss. The 31 on bare oxides and graphite were 18% off, which passes (rev-vdW-DF2 was 29% off, and misses). The 20 prefactors of desorption were 1.5 decades off, mostly too high, which only just passes, but is no better than guessing one value for all. The 16 free-energy barriers to a first reaction on metals were 26% off, mostly too low, which misses (rev-vdW-DF2 was 26% off, mostly too low, and misses). The 14 free-energy barriers to a layer's decomposition on metals were 51% off, mostly too high, which misses, and is no better than guessing one value for all (rev-vdW-DF2 was 50% off, and misses). The worst was four times too high, in a perfect layer that left its fragments no free site, and 3 more layers gave no value. The 10 chances that a precursor reacts at a collision were 4.2 decades off, too high in 8, which misses, and is no better than guessing one value for all (rev-vdW-DF2 was 4.0 decades off, too high in 8, and misses). About half of those references are our estimates from the dose that saturates a face, whereas the calculation is for its best site. The 12 chances that H₂ or CH₄ reacts at a collision with a metal were 1.6 decades off, too high in 12, which passes (rev-vdW-DF2 was 1.0 decades off, too high in 10, and passes). The 43 full layers' densities were 27% off, which misses. On metals the outcome was right for 42 of 43 molecules that react on heating, and 18 of 27 that leave whole, which misses. Another 5 of its slowest cases hadn't ended. No rate was checked for a precursor of Mo, Ru or Hf, on a native oxide, or for any precursor on a layer. The SiO₂ slab isn't in its lowest form. The values here count from the slab as it was prepared, unless they say otherwise.", "definitions": "Energies are electronic ones, in eV, with no zero-point term. A binding energy, a top and a reaction energy count from the surface and the molecule apart, and are negative where they lie lower. A reaction's top is its highest saddle, or what stands in for one, and its products may lie higher still. Its barrier is that top above the whole molecule's bound state, as it's given. No barrier was searched between that state and the gas or a path's start, so the desorption barrier is taken as the binding's size. A reaction's values are those of the site where its path was followed, and its product may lie lower at another. A table of the fastest reaction's rates takes each method's own fastest at each temperature. A star marks what is bound to the surface, and ·H a molecule or ligand that has taken up a hydrogen.", "rates": {"about": "Rates are by transition-state theory, from each named method's energies on r²SCAN+rVV10's structures, with a value for each temperature. The spread is the range of the methods' logarithms. rev-vdW-DF2 and optB88-vdW are close kin, so their agreement shows little. Gases are ideal, with their translation, rigid rotation, symmetry number and spin. Calculated vibrations are r²SCAN+rVV10's harmonic ones, of the whole molecule and of the surface's light atoms that it engages. A small imaginary one counts as real, and any under 50 cm⁻¹ is raised to that. Every site is taken to cover 0.2 nm², to match the calculated one, to ignore its neighbours and to trap each molecule that strikes it while it's empty. Desorption follows from that by detailed balance. “At once” marks a constant over kT/h, about 10¹³ s⁻¹, where this theory fails and no spread is given. A reaction's rate is how fast an unreacted site is converted for good, if that were its only reaction. A product can fall back until its by-product leaves, or until a further step uses it up, which is assumed to take a second. Only the time that a site spends unreacted is counted, so a rate can exceed that step's. The rate includes the wait for a molecule, so it can't exceed the collisions, and methods that all reach that limit may still differ on the barrier. Tunnelling, other conformers and a weakly bound molecule's free gliding are left out, so the spread isn't the whole error. These are single steps on an ideal face, and not rates of growth.", "celsius": [150, 250, 350], "pressures_Pa": {"precursor": 10}}, "surfaces": {"Ru(0001)": {"is": "bare Ru(0001)", "work_function_eV": {"r²SCAN+rVV10": 5.15}}, "SiO₂": {"is": "amorphous SiO₂ with 4.1 OH per nm²", "note": "This is one patch of 1.5 nm² of one glass, whose sites differ from each other and from other patches'. It has strained small rings, and hollows about 5 Å deep.", "its_form_here": "These are the values of another form of the surface, 0.02 eV below the prepared one in r²SCAN+rVV10, to which it relaxed once a molecule was taken off.", "slab's_band_edges_from_the_vacuum_eV": {"r²SCAN+rVV10": {"highest_filled": -7.92, "lowest_empty": -1.73}, "HSE06-D3(BJ)": {"highest_filled": -8.87, "lowest_empty": -1.55}}}}, "precursor_on_the_clean_surfaces": {"Ru(0001)": {"cell": "1.01 nm², 64 atoms before the gas, 3×3 k-points and 540 eV", "whole_molecule": {"held_by": "4 bonds between its C and the face's Ru, 4 bonds between its N and the face's Ru and 1 bond between its O and the face's Ru", "shortest_distances_Å": {"its C to the face's Ru": 2.02, "its N to the face's Ru": 2.11, "its O to the face's Ru": 2.2}, "its_most_stretched_bond": "C–N, by 17%", "bader_charge_of_the_bound_molecule_e": -1.58, "binding_energy_eV": {"r²SCAN+rVV10": -2.86, "rev-vdW-DF2": -2.38, "optB88-vdW": -2.28, "spread": "0.58 eV (20%)"}, "vibrations": "calculated", "desorption": {"log10_prefactor_per_second_at_250_C": 23.0, "log10_rate_constant_per_second": {"r²SCAN+rVV10": [-11.5, -4.9, -0.5], "rev-vdW-DF2": [-5.8, -0.3, 3.4], "optB88-vdW": [-4.6, 0.7, 4.3], "spread": [6.9, 5.6, 4.8]}}}, "fastest_reaction_by_r²SCAN+rVV10_at_250_C": {"equation": "Si(NCO)₄ → Si(NCO)₃* + NCO*", "doubts": ["Some of these results are doubtful; see the notes after them."], "sort": "scission of its Si–NCO bond", "lengths_at_its_top_Å": {"Si–N, parting": 2.09}, "bader_charge_of_the_gas's_atoms_at_its_end_e": -1.35, "barrier_eV": {"r²SCAN+rVV10": 0.98, "rev-vdW-DF2": 0.94, "optB88-vdW": 1.05, "spread": "0.11 eV (11%)"}, "top_eV": {"r²SCAN+rVV10": -1.88, "rev-vdW-DF2": -1.44, "optB88-vdW": -1.23, "spread": "0.65 eV (35%)"}, "reaction_energy_eV": {"r²SCAN+rVV10": -2.53, "rev-vdW-DF2": -2.11, "optB88-vdW": -1.93, "spread": "0.60 eV (24%)"}, "vibrations": "calculated", "log10_prefactor_per_second_at_250_C": 13.1, "notes_on_the_results": {"doubts": ["By r²SCAN+rVV10 at 250 °C its product mostly falls back, so its rate rests on the assumed further step, and would be higher if that is quicker, as when its parts move apart on the metal or one of them desorbs.", "Another proposed path, which might be lower, came to nothing in DFT.", "Its reaction energy is that of a lower form of the product, to which no way was calculated."]}}, "log10_rate_of_the_fastest_reaction_per_site_per_second": {"r²SCAN+rVV10": [-2.4, -1.6, -1.1], "rev-vdW-DF2": [-1.7, -1.0, -0.7], "optB88-vdW": [-2.6, -1.8, -1.6], "spread": [0.9, 0.8, 0.9]}}, "SiO₂": {"cell": "1.45 nm², 101 atoms before the gas, 1×1 k-points and 540 eV", "whole_molecule": {"held_by": "2 hydrogen bonds between its O and the face's H", "shortest_distances_Å": {"its O to the face's H": 1.94}, "bader_charge_of_the_bound_molecule_e": 0.0, "binding_energy_eV": {"r²SCAN+rVV10": -1.14, "rev-vdW-DF2": -0.95, "optB88-vdW": -1.31, "HSE06-D3(BJ)": -1.2, "ωB97M-V": -1.2, "spread": "0.36 eV (32%)"}, "vibrations": "calculated", "desorption": {"log10_prefactor_per_second_at_250_C": 19.9, "log10_rate_constant_per_second": {"r²SCAN+rVV10": [7.5, 9.9, 11.5], "rev-vdW-DF2": [9.8, 11.8, 13.1], "optB88-vdW": [5.5, 8.2, 10.1], "HSE06-D3(BJ)": [6.9, 9.4, 11.0], "ωB97M-V": [6.9, 9.4, 11.0], "spread": [4.3, 3.6, 3.0]}}}, "fastest_reaction_by_r²SCAN+rVV10_at_250_C": {"equation": "O–H* + Si(NCO)₄ → O–Si(NCO)₃* + HNCO", "sort": "exchange of its NCO with the face's O–H", "lengths_at_its_top_Å": {"O–H, parting": 1.14, "Si–N, parting": 1.82, "H–N, forming": 1.34, "Si–O, forming": 1.8}, "barrier_eV": {"r²SCAN+rVV10": 1.37, "rev-vdW-DF2": 1.27, "optB88-vdW": 1.5, "HSE06-D3(BJ)": 1.44, "ωB97M-V": 1.57, "spread": "0.30 eV (22%)"}, "top_eV": {"r²SCAN+rVV10": 0.23, "rev-vdW-DF2": 0.32, "optB88-vdW": 0.18, "HSE06-D3(BJ)": 0.24, "ωB97M-V": 0.37, "spread": "0.19 eV (83%)"}, "reaction_energy_with_the_by_product_in_the_gas_eV": {"r²SCAN+rVV10": -0.47, "rev-vdW-DF2": -0.39, "optB88-vdW": -0.56, "HSE06-D3(BJ)": -0.48, "ωB97M-V": -0.51, "spread": "0.17 eV (36%)"}, "desorption_barrier_of_the_by_product_eV": {"r²SCAN+rVV10": 0.59, "rev-vdW-DF2": 0.52, "optB88-vdW": 0.6, "HSE06-D3(BJ)": 0.58, "ωB97M-V": 0.55, "spread": "0.08 eV (14%)"}, "vibrations": "calculated", "log10_prefactor_per_second_at_250_C": 12.1}, "log10_rate_of_the_fastest_reaction_per_site_per_second": {"r²SCAN+rVV10": [-5.6, -5.3, -5.0], "rev-vdW-DF2": [-6.7, -6.2, -5.8], "optB88-vdW": [-5.1, -4.8, -4.7], "HSE06-D3(BJ)": [-5.8, -5.4, -5.1], "ωB97M-V": [-7.3, -6.7, -6.2], "spread": [2.2, 1.9, 1.5]}}}, "comparison": {"about": "These are calculated steps on ideal slabs, and no forecast of whether or where a film grows, even where the methods agree. A rule that we built on such steps called 22 of 50 published cases of selective deposition rightly (44%), where always saying “no selectivity” gets 25. What follows comes from the same states as the rates above. The precursor's uptake is how often an empty site gains it for at least a second. Where the bound molecule stays that long, every collision is assumed to count, less any that a calculated saddle before that state turns back. Otherwise it's the collisions times the chance of its likeliest reaction that leaves its central atom there. It has a range where a product can fall back or carry that atom off, or where the whole molecule, if it ignored its neighbours, would fill most sites but leaves within a second, as the further step that uses that state up takes a second or no time. Where r²SCAN+rVV10 has a by-product leave within that second, its calculated exit is the further step, and gives no range.", "log10_of_the_precursor's_uptake_on_Ru(0001)_over_that_on_SiO₂": {"r²SCAN+rVV10": [9.9, 9.5, 9.2], "rev-vdW-DF2": [11.0, 10.4, "5.9 to 10.0"], "optB88-vdW": [9.3, "6.6 to 9.1", "3.4 to 8.8"], "spread": [1.7, 3.8, 5.8]}, "at_250_C": "By r²SCAN+rVV10, on Ru(0001) the precursor binds by 2.9 eV and stays, and is assumed to be taken up at every collision, which is an upper limit, as any barrier on its way in is left out. On SiO₂ the precursor is taken up by reacting (O–H* + Si(NCO)₄ → O–Si(NCO)₃* + HNCO), at about 10^-5 s⁻¹. Its calculated uptake is at least tenfold faster on Ru(0001) by all 3 methods."}}